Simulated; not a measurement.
{"material": "amorphous Si₆₅Al₃₅ oxynitride with 22% N", "family": "silicate glasses and oxynitrides", "design": {"base": "Si", "second": "Al", "second_percent": 35, "third": null, "third_percent": 0, "fourth": null, "fourth_percent": 0, "nitrogen": 22}, "nominal_atomic_percent": {"Al": 13.24, "N": 13.68, "O": 48.5, "Si": 24.58}, "method": "One cell of this glass, which learned potentials quenched from the melt and DFT then relaxed. One cell's values scatter about the glass's. Springs kept the hot anions from pairing. So fast a quench leaves more disorder than a real glass has, and the composition may really crystallise or unmix. VASP then calculated the cells in r²SCAN+rVV10 at one k-point, without spin. A cell counts as relaxed if no force is over 0.15 eV/Å. A learned potential proposes how the ions follow a strain or a field, and directions in which it slides are pinned. That can leave one cell's modulus a fifth too high. The moduli are Voigt's averages, an upper bound. Neighbours are counted within 1.32 times the cation's usual distance to its three nearest anions, and their means are over the cations. The mean bond length averages each kind of bond's median. The formation energy is from the elements' crystals and molecules, whose runs had their own cutoff and k-meshes, with no correction. The electrons' responses are plain r²SCAN's. The spectrum is of independent electrons on a finer mesh, with the empty bands raised by HSE06's shift. Tauc's line is fitted where α is 30,000 to 200,000 per cm, and no gap is given where it ends well below the cells' lowest transitions. The index is at 633 nm, from ε∞ in a finite field, with that spectrum's dispersion.", "check_against_measurements": {"summary": "Against measurements on dense films and bulk glasses of oxides and oxynitrides, this method's mean error, and its root-mean-square error in a change, were: density 1% low and 5% (45 cases); Young's modulus 18% low and 21% (29 cases); index 1% high and 3% (34 cases); dielectric constant κ 3% low and 37% (76 cases); Tauc gap 13% low and 23% (31 cases, and 1 with no value). Over amorphous materials of all sorts, they were 1% high and 2% for 50 bond lengths, and 1% high and 13% for 53 coordination numbers. No formation energy or thermal conductivity was compared.", "properties": {"density": {"bar": "met", "least_change_taken_as_resolved": "12%"}, "Young's modulus": {"bar": "missed, with an error in a change of 21% (23% among films), against a bar of 11% and 64% for predicting no change", "least_change_taken_as_resolved": "26%"}, "refractive index": {"bar": "missed, with an error in a change of 4.1% among films, against a bar of 3.5% and 19% for predicting no change", "least_change_taken_as_resolved": "7%"}, "dielectric constant κ": {"bar": "missed, with an error in a change of 37% (45% among films), against a bar of 15% and 90% for predicting no change", "least_change_taken_as_resolved": "45%"}, "Tauc gap": {"bar": "missed, with an error in a change of 23%, against a bar of 9% and 39% for predicting no change", "least_change_taken_as_resolved": "26%"}, "mean bond length": {"bar": "missed, with an error in a change of 2.7% among films, against a bar of 2% and 22% for predicting no change", "least_change_taken_as_resolved": "4%"}, "mean coordination number": {"bar": "missed, with an error in a change of 13% (15% among films), against a bar of 10% and 69% for predicting no change", "least_change_taken_as_resolved": "17%"}}}, "atoms_in_the_cell": {"Al": 13, "N": 13, "O": 48, "Si": 24}, "density_g_per_cm3": 2.769, "youngs_modulus_gpa": 135.116, "mean_coordination": 4.081, "mean_bond_length_angstrom": 1.709, "formation_energy_ev_per_atom": -2.56, "static_dielectric_constant": 6.272, "refractive_index": 1.672, "tauc_gap_ev": 5.915, "bulk_modulus_gpa": 87.967, "shear_modulus_gpa": 54.307, "electronic_dielectric_constant": 2.75, "hse06_gap_between_levels_at_gamma_ev": 4.724, "failures": [], "structure_from_the_learned_potential": {"cubic_cell_side_angstrom": 10.593, "positions_angstrom": {"Al": [[8.819, 10.219, 7.559], [8.976, 5.038, 7.903], [8.997, 8.554, 5.196], [3.587, 8.976, 5.896], [7.133, 10.329, 1.995], [7.97, 6.315, 10.585], [8.112, 6.271, 3.088], [0.797, 7.977, 3.81], [10.414, 10.375, 2.715], [7.206, 0.92, 9.654], [2.612, 1.513, 6.809], [8.058, 1.07, 4.95], [6.394, 8.586, 9.082]], "N": [[6.78, 2.473, 8.749], [1.195, 2.609, 7.175], [9.404, 3.474, 8.551], [4.995, 1.598, 2.542], [7.61, 7.584, 4.371], [5.12, 3.254, 0.819], [4.056, 9.966, 3.569], [0.725, 2.229, 9.956], [3.718, 5.5, 1.655], [8.542, 1.805, 10.528], [5.019, 4.11, 3.715], [3.397, 0.833, 0.168], [9.092, 4.805, 3.77]], "O": [[3.166, 4.219, 9.793], [2.833, 0.123, 5.734], [6.918, 7.622, 10.394], [0.542, 0.875, 1.267], [9.245, 1.899, 3.967], [7.511, 10.035, 8.756], [2.22, 8.689, 4.659], [6.617, 7.456, 7.733], [9.91, 3.135, 1.751], [7.526, 2.288, 6.077], [8.337, 10.184, 5.869], [9.659, 5.517, 6.48], [7.37, 3.039, 2.599], [7.747, 4.61, 10.376], [2.305, 9.363, 9.38], [8.813, 10.352, 1.982], [3.041, 3.056, 5.627], [5.635, 6.168, 5.754], [7.243, 4.796, 7.397], [6.562, 5.753, 2.305], [4.961, 1.593, 5.079], [5.317, 3.565, 6.537], [0.377, 8.669, 2.096], [9.094, 6.403, 9.036], [4.931, 9.54, 9.283], [5.289, 8.794, 5.574], [4.956, 5.456, 8.301], [5.954, 9.038, 2.024], [9.399, 8.544, 7.403], [3.184, 8.108, 7.252], [1.184, 6.691, 0.696], [0.996, 4.63, 5.135], [3.079, 6.754, 9.407], [3.34, 8.113, 1.648], [0.896, 7.368, 8.243], [6.824, 0.286, 3.787], [10.229, 9.394, 4.264], [2.457, 2.975, 1.331], [10.041, 8.405, 10.163], [4.87, 7.189, 3.565], [9.947, 0.831, 7.987], [10.209, 7.028, 4.687], [3.481, 0.839, 8.111], [1.763, 6.625, 3.187], [6.198, 0.603, 0.512], [9.08, 6.774, 1.447], [2.514, 5.048, 7.345], [1.387, 0.455, 3.426]], "Si": [[5.212, 0.604, 3.833], [2.453, 6.699, 1.76], [4.536, 8.638, 2.578], [5.781, 3.121, 2.444], [1.788, 3.964, 6.37], [5.024, 5.629, 2.812], [8.104, 3.212, 9.647], [3.405, 5.35, 8.678], [10.054, 1.994, 0.58], [10.456, 7.643, 0.957], [0.014, 2.278, 8.374], [2.359, 7.946, 8.595], [9.999, 7.725, 8.669], [8.952, 3.238, 3.073], [6.038, 7.528, 4.935], [3.594, 4.028, 0.752], [6.743, 3.108, 7.201], [3.585, 10.399, 9.342], [1.892, 1.681, 0.481], [4.625, 3.203, 5.136], [2.465, 10.256, 4.185], [6.073, 6.023, 7.316], [4.824, 1.497, 0.869], [10.142, 5.4, 4.978]]}}, "structure_relaxed_by_dft": {"cubic_cell_side_angstrom": 10.58, "positions_angstrom": {"Al": [[8.813, 10.2, 7.547], [8.97, 5.042, 7.895], [8.982, 8.538, 5.191], [3.581, 8.963, 5.888], [7.125, 10.318, 1.994], [7.945, 6.307, 0.001], [8.105, 6.268, 3.087], [0.792, 7.976, 3.809], [10.399, 10.378, 2.723], [7.195, 0.914, 9.636], [2.617, 1.521, 6.8], [8.055, 1.065, 4.946], [6.385, 8.581, 9.063]], "N": [[6.772, 2.465, 8.733], [1.187, 2.605, 7.155], [9.395, 3.477, 8.552], [5.021, 1.581, 2.535], [7.599, 7.576, 4.363], [5.11, 3.244, 0.818], [4.038, 9.957, 3.569], [0.722, 2.207, 9.941], [3.707, 5.491, 1.654], [8.524, 1.801, 10.519], [5.02, 4.101, 3.699], [3.392, 0.814, 0.181], [9.086, 4.798, 3.766]], "O": [[3.152, 4.201, 9.779], [2.833, 0.122, 5.745], [6.903, 7.62, 10.379], [0.544, 0.86, 1.27], [9.249, 1.888, 3.964], [7.502, 10.017, 8.738], [2.206, 8.687, 4.658], [6.615, 7.448, 7.718], [9.909, 3.128, 1.745], [7.517, 2.297, 6.054], [8.323, 10.166, 5.864], [9.67, 5.507, 6.476], [7.376, 3.033, 2.601], [7.723, 4.606, 10.364], [2.292, 9.352, 9.351], [8.806, 10.351, 1.976], [3.038, 3.051, 5.618], [5.619, 6.162, 5.744], [7.241, 4.791, 7.385], [6.558, 5.744, 2.3], [4.956, 1.591, 5.069], [5.309, 3.568, 6.525], [0.384, 8.671, 2.097], [9.079, 6.395, 9.04], [4.917, 9.52, 9.254], [5.285, 8.798, 5.565], [4.955, 5.44, 8.295], [5.939, 9.038, 2.027], [9.395, 8.529, 7.393], [3.188, 8.075, 7.235], [1.171, 6.681, 0.693], [1.008, 4.63, 5.113], [3.081, 6.742, 9.407], [3.325, 8.106, 1.643], [0.896, 7.337, 8.242], [6.827, 0.277, 3.792], [10.209, 9.39, 4.262], [2.447, 2.966, 1.337], [10.033, 8.414, 10.15], [4.858, 7.185, 3.561], [9.934, 0.831, 7.969], [10.189, 7.027, 4.683], [3.478, 0.865, 8.116], [1.747, 6.618, 3.187], [6.19, 0.586, 0.499], [9.063, 6.777, 1.445], [2.512, 5.042, 7.334], [1.369, 0.487, 3.449]], "Si": [[5.213, 0.592, 3.832], [2.442, 6.689, 1.758], [4.518, 8.634, 2.576], [5.788, 3.113, 2.436], [1.784, 3.96, 6.355], [5.015, 5.625, 2.804], [8.088, 3.206, 9.641], [3.402, 5.335, 8.67], [10.039, 1.978, 0.579], [10.44, 7.645, 0.959], [0.014, 2.279, 8.361], [2.36, 7.925, 8.58], [9.989, 7.712, 8.665], [8.957, 3.232, 3.071], [6.034, 7.527, 4.93], [3.585, 4.017, 0.753], [6.734, 3.107, 7.189], [3.576, 10.387, 9.329], [1.888, 1.669, 0.485], [4.621, 3.199, 5.122], [2.455, 10.264, 4.188], [6.065, 6.012, 7.304], [4.823, 1.487, 0.868], [10.139, 5.398, 4.966]]}}, "run_times": ["melt and quench on the learned potential PET-MAD-S 1.6 (with VASP's single points, to correct its pressure), 6 runs (98 to 103 atoms): 2,656 to 6,568 s each on 4 vCPUs (AMD EPYC, Intel Xeon).", "r²SCAN+rVV10 relaxation in VASP, 6 runs (98 to 103 atoms): 191 to 357 s each on 16 vCPUs (AMD EPYC, Intel Xeon).", "r²SCAN response to a field in VASP, 4 runs (98 to 103 atoms): 632 to 1,000 s each on 16 vCPUs (AMD EPYC, Intel Xeon).", "r²SCAN+rVV10 force constants in VASP, 4 runs (98 to 103 atoms): 427 to 873 s each on 16 vCPUs (AMD EPYC).", "r²SCAN+rVV10 elastic constants in VASP, 6 runs (98 to 103 atoms): 552 to 1,235 s each on 16 vCPUs (AMD EPYC).", "HSE06 levels in VASP, 4 runs (98 to 103 atoms): 87 to 157 s each on 16 vCPUs (AMD EPYC).", "r²SCAN optical spectrum in VASP, 4 runs (98 to 103 atoms): 523 to 913 s each on 16 vCPUs (AMD EPYC).", "r²SCAN response to a field in VASP (again, by damped steps, as the Born charges had missed their sum rule) (103 atoms): 2,005 s on 16 vCPUs (AMD EPYC)."]}